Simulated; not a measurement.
{"formula": "VNICl3", "space_group": "P-1", "property": "orbital make-up of the electronic states", "method": {"name": "r²SCAN+U+rVV10 (U = 1 eV on V), with Löwdin's projections of the states", "program": "our DFT code", "known_error": "In our tests on eleven compounds of Cr to Ni, VASP's U, which acts on other orbitals than our DFT code's, gave the d states 1 to 9 points more of the valence edge, in one made the lowest empty state another band's, and moved the d states' centre up by up to 0.4 eV and the anion's p down by up to 0.6 in the five where those were compared, while another choice of orbitals often changes a share by 10 to 60% of itself."}, "notes": ["Our DFT code projects the states on free atoms' orbitals, made orthogonal by Löwdin's method, and our own script averages over energy, so counts and shares are approximate.", "A shell's centre is the mean energy of the middle 80% of its filled states, over all its element's atoms, and its marks are the means around their 10% and 90% points. Its count includes its share of the bonds, so a formally empty shell has one too.", "What a shell has below the lowest energy that is counted, as in the 2s bands of N, O and F, is left out, so its count can be short.", "Energies are from the valence-band top, and states are counted down to −12 eV. A shell may have gaps between its marks, so its centre is a mean and needn't be a level. Weight in a distant band can pull a mark far out, and the centre too.", "The U lowers the filled states of the shell that it acts on and raises the empty ones, so these figures depend on its size.", "The shares of the highest filled and the lowest empty state are means over any states that are degenerate with them. Those within 0.3 eV can differ, since a flatter band nearby can outweigh that state.", "The rest of the states lies in shells that aren't named, such as most elements' outer s, or in no orbital, as between the atoms. Most metals' empty p shells aren't projected on, so their neighbours' counts and shares take in part of that weight.", "These states are calculated without spin–orbit coupling, which would split I 5p.", "The remaining notes are on the crystal's structure and ground state.", "In our tests on five chlorides and bromides, the gap in r²SCAN with a U was up to 1.5 eV too narrow."], "structure": {"cell": {"a": 5.899, "b": 7.602, "c": 8.253, "alpha": 61.32, "beta": 86.58, "gamma": 73.02}, "sites": [["V", "2i", 0.2421, 0.0322, 0.3502], ["N", "2i", 0.1937, 0.9155, 0.2416], ["I", "2i", 0.2071, 0.6922, 0.1813], ["Cl", "2i", 0.1521, 0.7695, 0.6412], ["Cl", "2i", 0.2829, 0.3297, 0.1091], ["Cl", "2i", 0.3629, 0.1565, 0.5751]], "relaxed_in": "r²SCAN+U+rVV10 (U = 1 eV on V)", "starting_structure": "a measured one from the Crystallography Open Database"}, "values": {"filled_shells": {"V 3d": {"electrons_per_atom": 3.3, "centre_eV": -2.86, "lower_mark_eV": -4.8, "upper_mark_eV": -0.3}, "N 2p": {"electrons_per_atom": 3.6, "centre_eV": -3.45, "lower_mark_eV": -5.5, "upper_mark_eV": -0.9}, "I 5p": {"electrons_per_atom": 4.4, "centre_eV": -1.57, "lower_mark_eV": -4.8, "upper_mark_eV": -0.2}, "Cl 3p": {"electrons_per_atom": 5.4, "centre_eV": -2.63, "lower_mark_eV": -4.3, "upper_mark_eV": -1.2}}, "shares_within_0.3_eV_of_the_valence_band_top_percent": {"I 5p": 53, "Cl 3p": 19, "V 3d": 18, "N 2p": 9, "the rest": 1}, "shares_within_0.3_eV_of_the_conduction_band_bottom_percent": {"V 3d": 82, "Cl 3p": 15, "I 5p": 1, "the rest": 2}, "shares_of_the_highest_filled_state_percent": {"I 5p": 52, "Cl 3p": 24, "V 3d": 13, "N 2p": 10, "the rest": 1}, "shares_of_the_lowest_empty_state_percent": {"V 3d": 83, "Cl 3p": 14, "N 2p": 1, "the rest": 2}}, "ground_state": {"method": "r²SCAN+U+rVV10", "program": "our DFT code", "energy_above_hull_meV_per_atom": 368, "magnetic_order": "none"}, "run_times": {"this_property": ["Our DFT code, r²SCAN+U+rVV10 single point with density of states (12 atoms, 80 k-points, 720-point k-mesh for the density of states): 45 s on 16 vCPUs (AMD EPYC)."]}}